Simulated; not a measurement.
{"formula": "SrIn2O4", "space_group": "Pnma", "property": "core-level binding energy in X-ray photoemission", "of": {"line": "In 3d5/2"}, "method": {"name": "HSE06 without the valence electrons' spin–orbit coupling, with a core electron taken out of one atom in a supercell of 84 atoms, and the valence electrons relaxed (ΔSCF)", "program": "dft", "known_error": "In our tests without moments, this calculation in HSE06 put 15 measured lines of elements past Ti too low by 0.4 to 2.8 eV, so only differences between one element's crystals should be set against measurements."}, "notes": ["The hole leaves the supercell charged. The DFT code adds 0.47 eV for its periodic images, with the electrons' permittivity of 4.1 to 4.3 that it gives in r²SCAN.", "Counted from the valence band's top, an energy tells as much of that top as of the atom's charge, and a spectrum that is counted from the Fermi level would lie higher.", "The sites of In are numbered as the structure lists them, and a value without a site is the mean over its atoms.", "The energies are the calculation's own, with no measured line to set their scale. In the supercell, the DFT code's search for a lower state of the electrons was off. Satellites, vibrations and surfaces are left out.", "The remaining notes are on the crystal's structure and ground state.", "The gap in r²SCAN is typically 20 to 30% too narrow, by our tests."], "values": {"binding_energy_from_the_valence_band_top_eV": 439.17, "binding_energy_from_the_valence_band_top_by_site_eV": {"In1": 439.28, "In2": 439.06}, "counted_from": "the valence band's top"}, "structure": {"cell": {"a": 9.85, "b": 3.276, "c": 11.531}, "sites": [["Sr", "4c", 0.2442, 0.25, 0.1526], ["In", "4c", 0.0695, 0.25, 0.3887], ["In", "4c", 0.0812, 0.25, 0.8939], ["O", "4c", 0.0805, 0.25, 0.5745], ["O", "4c", 0.2933, 0.25, 0.8334], ["O", "4c", 0.3792, 0.25, 0.5211], ["O", "4c", 0.4774, 0.25, 0.2828]], "relaxed_in": "r²SCAN", "starting_structure": "a measured one from the Crystallography Open Database"}, "ground_state": {"method": "r²SCAN", "program": "dft", "energy_above_hull_meV_per_atom": 0, "magnetic_order": "none"}, "notes_on_the_results": {"notes": ["The same calculation in plain r²SCAN gives a mean of 442.19 eV. Part of that difference is the core's own, and alike in all of the element's crystals."]}, "run_times": {"this_property": ["HSE06 single point (28 atoms, 12 k-points): 48 s on 16 vCPUs (AMD EPYC).", "r²SCAN DFPT permittivity and Born charges with their ground state (28 atoms, 60 k-points, 160-point k-mesh for the field's response in a reduced basis): 5.1 min on 16 vCPUs (Intel Xeon).", "pydefect, image-charge correction: 2 s on 4 vCPUs (Intel Xeon).", "HSE06 ΔSCF core-level binding energy from a ground state and a spin-polarised core-hole run, 2 runs (84 atoms, 4 k-points): 22 to 40 min each on 32 vCPUs.", "r²SCAN single point (28 atoms, 12 k-points): 7 s on 4 vCPUs (AMD EPYC).", "r²SCAN ΔSCF core-level binding energy from a ground state and a spin-polarised core-hole run, 2 runs (84 atoms, 4 k-points): 43 to 44 s each on 16 vCPUs (AMD EPYC).", "Together these used 35 vCPU-hours."]}}